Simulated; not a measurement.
{"material": "amorphous SiO₂/largely crystalline HfO₂ with an oxide layer of 75% Ho and 25% U", "family": "dipole layers between amorphous silica and largely crystalline hafnia", "design": {"dopant": "U", "codopant": "Ho", "share": 75}, "added_cations_1e14_per_cm2": {"Ho": 5.44, "U": 1.81}, "method": "Learned potentials made this structure. NEP89 quenched the two films, and PET-MAD relaxed them, and then, with every mass set to 25 u, melted the middle of the stack at 5000 K, held it at 3200 K for 4.5 ps, cooled it to 1400 K in 9 ps and then to 100 K, and relaxed it. r²SCAN in our DFT code at 500 eV (PAW, Γ point, dipole correction) then relaxed it for up to 12 steps, towards 0.12 eV/Å. Atoms tagged 0 stayed where the potentials put them, and those tagged 2 moved as one body. The undoped stacks' and crystalline oxides' values were calculated beforehand in our DFT code, with the same PAW files. A threshold shift is the vacuum step of a blank, which is the same stack with a layer of HfO₂, less this stack's. The learned potential is poor for open 4f shells, so it melted Y in place of Ho, and only the DFT relaxation tells the two apart. There Ho is trivalent, with its 4f electrons held in the core, so their levels are left out of the gap.", "check_against_measurements": "This method missed its check: for six elements, differences between mean shifts were 0.32 V off, where 0.25 was allowed and predicting no change gives 0.44. That supports a large change's direction, and not its size. The other quantities are unchecked. No measured shift was compared for Ho. No measured shift was compared for U.", "limits": "There is no silicon channel, gate metal or fixed charge, and the layer was put at the interface by hand. The potentials have no explicit long-range electrostatics. PET-MAD's energies favour large dipoles more than r²SCAN's do, so it probably exaggerates differences between layers. The slab's free faces can set its gap. The melt's height is fixed by an assumed volume for each oxide, which the added thickness mostly repeats.", "note": "This is one small glass. Its step scatters from glass to glass by 0.6 to 1.2 V, depending on the layer, so only the mean of many is a prediction. A state's shares are as our DFT code divides it among the atoms, and another division would give other shares.", "caution": "Some of these results are doubtful; see the notes after them.", "zero_of_the_shifts": "The blank only adds HfO₂ to HfO₂, which should shift nothing, yet its vacuum step lies 0.26 ± 0.05 V from that of the stack with no layer, for an unknown cause. So the zero of these shifts is unsure by about that much, and those from the blank were mostly more negative than the measured ones. This layer's mean shift is negative from the blank and positive from the stack with no layer, so the calculation doesn't show which way it moves a threshold.", "threshold_shift_of_all_cells_V": {"mean": -0.225, "standard_error": 0.073, "cells": 126, "mean_from_the_stack_with_no_layer": 0.042}, "r2SCAN": {"vacuum_step_hafnia_less_silica_eV": -1.375, "slab_gap_eV": 2.015, "highest_filled_state_shares": {"O": 0.95, "Si": 0.03, "Hf": 0.0, "Ho": 0.02, "U": 0.0}, "lowest_empty_state_shares": {"O": 0.12, "Si": 0.0, "Hf": 0.0, "Ho": 0.0, "U": 0.88}, "threshold_shift_V": -0.213, "largest_force_left_eV_per_angstrom": 0.094, "dopants": {"Ho": {"effective_coordination_number": 4.89, "oxygen_bond_angstrom": 2.232, "share_of_its_oxygens_on_Si": 0.59, "share_of_its_oxygens_on_Hf": 0.44}, "U": {"effective_coordination_number": 5.29, "oxygen_bond_angstrom": 2.073, "share_of_its_oxygens_on_Si": 0.31, "share_of_its_oxygens_on_Hf": 0.54}}, "Si_O_Si_bridges": 40, "oxygens_on_one_Si": 16, "O_O_bonds": 0}, "structure_from_the_learned_potentials": {"cell_angstrom": [10.5, 10.5, 30.0], "elements": "O Si O O Si O O O O O O O Si Si O O Si Si O O Si O O O O O O Si Si O Si Si O Si Si Si O Si O O O Si Si O O O O O Si Si O O Si Si O O O O O O Si O O O O Si O O O O Si O O O O Hf O O Hf O O O O O O O Hf O O O O O O Hf O O O O Hf O O O Hf Hf O O Hf Hf O O O O O O O O Hf O Hf O Hf Hf O Hf O Hf O Hf O Hf Hf O Hf O O Hf O Hf Hf O O Hf O Hf Ho O Ho O O O O U O Ho O Ho O O O O O O U Ho O O Ho", "tags": "11101010001001110000010010011111101100010101111100010010000101001011001012222211221111222121212211221211112221111112122212222121211121212221121111111111111111111111111", "positions_angstrom": [[5.486, 2.229, 13.149], [1.836, 7.653, 13.618], [9.939, 2.272, 11.105], [10.174, 3.996, 5.458], [8.372, 1.878, 11.196], [6.128, 1.006, 5.935], [5.597, 1.362, 10.45], [4.032, 7.667, 8.559], [0.287, 7.834, 7.773], [8.171, 8.088, 8.123], [4.49, 0.073, 12.696], [9.475, 1.37, 5.849], [5.433, 10.312, 6.83], [4.822, 1.49, 11.856], [9.902, 8.556, 10.127], [9.967, 9.934, 12.397], [9.619, 8.668, 8.523], [2.504, 10.096, 7.091], [2.319, 4.42, 5.836], [2.261, 8.677, 6.289], [0.765, 8.012, 6.229], [6.92, 7.031, 10.168], [1.303, 0.606, 6.718], [10.314, 9.224, 5.618], [8.116, 1.155, 12.614], [5.412, 8.695, 6.512], [7.575, 3.194, 5.759], [2.898, 3.439, 12.518], [4.406, 9.04, 12.137], [9.362, 4.414, 12.62], [7.012, 7.263, 11.763], [9.282, 0.385, 13.544], [10.497, 4.491, 10.022], [4.936, 7.294, 7.255], [5.234, 8.415, 16.046], [10.346, 3.773, 11.547], [6.409, 2.52, 8.062], [6.594, 1.3, 9.123], [6.242, 6.45, 7.702], [1.411, 3.847, 11.932], [8.523, 5.543, 8.681], [9.916, 8.457, 11.776], [10.264, 0.127, 6.502], [8.04, 1.116, 9.802], [0.673, 7.652, 12.438], [3.361, 8.105, 12.934], [6.559, 5.881, 12.473], [5.871, 8.362, 12.142], [9.132, 2.937, 6.166], [0.816, 5.0, 6.09], [6.099, 10.469, 8.313], [2.122, 7.249, 10.028], [6.217, 2.586, 6.437], [9.75, 4.507, 8.555], [3.384, 2.189, 11.565], [9.269, 3.171, 7.77], [0.504, 5.069, 7.688], [4.152, 6.164, 6.378], [0.719, 6.55, 5.525], [3.875, 9.213, 10.648], [3.755, 4.588, 6.609], [2.947, 2.98, 14.077], [2.544, 9.824, 8.683], [3.454, 4.271, 8.172], [10.336, 1.448, 14.126], [7.463, 6.754, 8.695], [7.448, 3.224, 11.301], [8.507, 10.064, 14.676], [3.888, 0.28, 6.689], [4.923, 3.544, 6.11], [3.015, 8.476, 9.507], [9.679, 10.195, 7.965], [9.206, 9.516, 18.958], [2.752, 2.482, 22.522], [0.026, 2.474, 22.717], [4.156, 7.724, 23.012], [2.784, 0.726, 24.473], [8.036, 0.726, 24.474], [5.112, 7.579, 18.805], [1.481, 9.443, 18.591], [0.02, 5.971, 22.722], [8.03, 4.225, 24.488], [8.082, 3.109, 14.84], [6.609, 4.244, 20.806], [3.903, 4.235, 20.914], [4.642, 9.9, 15.59], [9.403, 4.221, 23.013], [2.78, 4.223, 24.483], [0.346, 0.719, 24.532], [6.662, 0.707, 20.125], [2.744, 5.968, 22.525], [1.445, 0.643, 20.514], [7.994, 5.969, 22.527], [2.539, 5.876, 20.368], [8.003, 2.485, 22.527], [0.027, 9.469, 22.714], [3.895, 0.753, 20.948], [9.143, 4.225, 20.811], [1.494, 2.474, 24.105], [8.033, 7.722, 24.478], [4.327, 9.806, 18.792], [5.592, 7.729, 24.542], [7.853, 9.563, 20.473], [2.866, 9.634, 20.313], [3.697, 4.747, 11.931], [5.828, 4.463, 14.494], [4.156, 4.225, 23.012], [6.745, 2.477, 24.11], [5.273, 9.473, 22.721], [10.118, 3.727, 16.999], [1.263, 2.409, 18.722], [1.423, 4.166, 20.526], [3.927, 5.829, 18.904], [9.173, 0.758, 20.895], [10.092, 0.801, 17.023], [0.342, 7.722, 24.537], [10.481, 4.155, 18.96], [5.596, 0.725, 24.535], [9.408, 7.72, 23.01], [5.589, 4.225, 24.541], [10.49, 0.783, 19.063], [4.162, 0.727, 23.009], [2.781, 7.722, 24.48], [6.74, 5.974, 24.113], [5.277, 2.478, 22.72], [5.231, 4.26, 19.34], [5.27, 5.977, 22.726], [7.807, 6.001, 20.366], [2.751, 9.472, 22.524], [7.778, 2.513, 20.445], [5.492, 1.03, 18.334], [10.049, 7.837, 17.152], [1.493, 9.469, 24.105], [7.232, 0.559, 17.452], [8.003, 9.472, 22.525], [2.596, 2.41, 20.354], [0.339, 4.221, 24.539], [9.413, 0.721, 23.007], [6.743, 9.474, 24.107], [9.185, 2.419, 19.015], [9.074, 7.697, 20.873], [1.489, 5.969, 24.109], [1.275, 7.656, 20.535], [4.318, 1.401, 14.929], [8.179, 2.479, 16.956], [6.662, 2.907, 18.631], [2.479, 5.154, 9.921], [2.298, 6.204, 14.112], [3.988, 7.83, 16.992], [6.408, 8.433, 17.204], [8.504, 7.721, 12.165], [7.256, 3.934, 13.315], [2.611, 1.049, 15.917], [0.839, 2.312, 15.739], [5.275, 1.986, 16.452], [4.441, 6.043, 13.723], [4.109, 2.52, 18.961], [6.398, 5.904, 18.837], [1.54, 8.713, 14.782], [5.566, 7.486, 14.823], [9.204, 5.902, 18.928], [1.246, 5.889, 18.687], [0.077, 7.654, 18.95], [2.469, 9.459, 16.508], [3.878, 7.766, 20.649], [6.628, 8.023, 20.145], [8.474, 9.48, 16.672]]}, "structure_after_r2SCAN": {"cell_angstrom": [10.5, 10.5, 30.0], "elements": "O Si O O Si O O O O O O O Si Si O O Si Si O O Si O O O O O O Si Si O Si Si O Si Si Si O Si O O O Si Si O O O O O Si Si O O Si Si O O O O O O Si O O O O Si O O O O Si O O O O Hf O O Hf O O O O O O O Hf O O O O O O Hf O O O O Hf O O O Hf Hf O O Hf Hf O O O O O O O O Hf O Hf O Hf Hf O Hf O Hf O Hf O Hf Hf O Hf O O Hf O Hf Hf O O Hf O Hf Ho O Ho O O O O U O Ho O Ho O O O O O O U Ho O O Ho", "tags": "11101010001001110000010010011111101100010101111100010010000101001011001012222211221111222121212211221211112221111112122212222121211121212221121111111111111111111111111", "positions_angstrom": [[5.557, 2.268, 13.006], [1.905, 7.75, 13.513], [9.993, 2.347, 10.95], [10.174, 3.996, 5.458], [8.422, 1.993, 11.073], [6.128, 1.006, 5.935], [5.57, 1.389, 10.39], [4.032, 7.667, 8.559], [0.287, 7.834, 7.773], [8.171, 8.088, 8.123], [4.473, 0.127, 12.604], [9.475, 1.37, 5.849], [5.433, 10.312, 6.83], [4.799, 1.518, 11.771], [9.898, 8.602, 10.123], [9.935, 10.054, 12.343], [9.619, 8.668, 8.523], [2.504, 10.096, 7.091], [2.319, 4.42, 5.836], [2.261, 8.677, 6.289], [0.765, 8.012, 6.229], [6.944, 7.031, 10.176], [1.303, 0.606, 6.718], [10.314, 9.224, 5.618], [8.228, 1.451, 12.589], [5.412, 8.695, 6.512], [7.575, 3.194, 5.759], [2.944, 3.54, 12.429], [4.473, 9.081, 12.068], [9.363, 4.434, 12.537], [7.053, 7.326, 11.756], [9.435, 0.652, 13.453], [10.531, 4.574, 10.001], [4.936, 7.294, 7.255], [5.43, 8.566, 15.759], [10.392, 3.821, 11.488], [6.409, 2.52, 8.062], [6.594, 1.3, 9.123], [6.242, 6.45, 7.702], [1.445, 3.923, 11.889], [8.523, 5.543, 8.681], [9.922, 8.55, 11.759], [10.264, 0.127, 6.502], [8.037, 1.086, 9.8], [0.702, 7.768, 12.388], [3.458, 8.081, 12.827], [6.58, 5.952, 12.478], [5.973, 8.499, 12.077], [9.132, 2.937, 6.166], [0.816, 5.0, 6.09], [6.099, 10.469, 8.313], [2.122, 7.278, 10.032], [6.217, 2.586, 6.437], [9.75, 4.507, 8.555], [3.38, 2.254, 11.518], [9.269, 3.171, 7.77], [0.504, 5.069, 7.688], [4.152, 6.164, 6.378], [0.719, 6.55, 5.525], [3.936, 9.233, 10.586], [3.755, 4.588, 6.609], [3.059, 3.174, 14.003], [2.544, 9.824, 8.683], [3.454, 4.271, 8.172], [10.573, 1.697, 13.893], [7.463, 6.754, 8.695], [7.466, 3.32, 11.098], [8.651, 10.49, 14.678], [3.888, 0.28, 6.689], [4.923, 3.544, 6.11], [3.022, 8.488, 9.497], [9.679, 10.195, 7.965], [9.647, 9.856, 18.715], [3.186, 2.893, 22.203], [0.46, 2.884, 22.398], [4.59, 8.134, 22.693], [3.218, 1.136, 24.154], [8.47, 1.136, 24.154], [5.488, 7.944, 18.554], [1.864, 9.844, 18.365], [0.454, 6.381, 22.402], [8.464, 4.635, 24.168], [8.163, 3.336, 14.736], [7.018, 4.65, 20.509], [4.317, 4.623, 20.605], [4.809, 9.998, 15.223], [9.837, 4.631, 22.693], [3.214, 4.633, 24.163], [0.78, 1.13, 24.212], [7.019, 1.178, 20.091], [3.178, 6.379, 22.206], [1.86, 1.056, 20.254], [8.428, 6.379, 22.208], [2.945, 6.257, 20.076], [8.437, 2.895, 22.207], [0.461, 9.879, 22.394], [4.328, 1.153, 20.579], [9.556, 4.657, 20.477], [1.928, 2.884, 23.785], [8.467, 8.132, 24.158], [4.745, 10.083, 18.555], [6.026, 8.139, 24.223], [8.219, 10.038, 20.164], [3.24, 9.996, 20.043], [3.734, 4.836, 11.82], [5.824, 4.43, 14.359], [4.59, 4.635, 22.692], [7.179, 2.887, 23.79], [5.707, 9.884, 22.401], [10.459, 4.025, 16.681], [1.652, 2.776, 18.395], [1.821, 4.554, 20.175], [4.321, 6.194, 18.616], [9.607, 1.148, 20.571], [10.381, 1.138, 16.786], [0.776, 8.132, 24.218], [10.861, 4.537, 18.593], [6.03, 1.135, 24.215], [9.842, 8.13, 22.69], [6.023, 4.635, 24.222], [10.906, 1.154, 18.804], [4.596, 1.137, 22.689], [3.215, 8.132, 24.16], [7.174, 6.384, 23.793], [5.711, 2.888, 22.4], [5.648, 4.646, 19.035], [5.704, 6.387, 22.407], [8.219, 6.393, 20.057], [3.185, 9.882, 22.205], [8.184, 2.945, 20.159], [5.809, 1.344, 18.297], [10.536, 8.285, 16.883], [1.927, 9.88, 23.785], [7.625, 0.72, 17.599], [8.437, 9.882, 22.206], [2.989, 2.815, 20.039], [0.773, 4.631, 24.219], [9.847, 1.131, 22.688], [7.177, 9.884, 23.787], [9.598, 2.808, 18.741], [9.538, 8.068, 20.557], [1.923, 6.379, 23.789], [1.779, 8.072, 20.275], [4.556, 1.497, 14.825], [8.57, 2.586, 16.754], [7.057, 3.244, 18.352], [2.468, 5.203, 9.846], [2.303, 6.302, 14.067], [4.228, 8.114, 16.813], [6.688, 8.671, 16.814], [8.54, 7.782, 12.187], [7.268, 3.962, 13.162], [2.843, 1.211, 15.785], [1.157, 2.567, 15.488], [5.629, 1.949, 16.314], [4.422, 6.039, 13.677], [4.481, 2.941, 18.642], [6.802, 6.292, 18.554], [1.687, 8.918, 14.575], [5.634, 7.484, 14.64], [9.587, 6.319, 18.578], [1.629, 6.325, 18.401], [0.457, 8.04, 18.733], [2.664, 9.624, 16.265], [4.337, 8.136, 20.388], [7.091, 8.443, 19.79], [8.723, 9.679, 16.57]]}, "notes_on_the_results": {"known_limit": "Where our DFT code holds a lanthanide's 4f shell in the core, it uses pslibrary's PAW files with an added f projector. That projector was set by agreement with VASP, so a repeat in VASP isn't wholly independent. "}, "run_times": ["melt and quench of 2 cells with the learned potential PET-MAD, 64 runs (167 atoms): 2,405 to 5,706 s each on 4 vCPUs (AMD EPYC, Intel Xeon).", "r²SCAN relaxation in our DFT code, 128 runs (167 atoms): 357 to 2,439 s each on 16 vCPUs (AMD EPYC, Intel Xeon).", "HSE06 single point in our DFT code, 4 runs (167 atoms): 671 to 1,507 s each on 16 vCPUs (AMD EPYC, Intel Xeon)."]}